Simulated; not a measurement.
{"formula": "LaCoGe2", "space_group": "Cmcm", "property": "vacancy", "of": {"defect": "La vacancy", "charge": 0}, "method": {"name": "r²SCAN supercell, relaxed in a fixed cell", "program": "dft", "known_error": "In 25 pure metals the vacancy's energy was 0.3 eV from the measured one on average and up to 1.1 eV off; no alloy or metallic compound was checked, and of magnetic compounds only two oxides, whose O vacancies were 0.3 and 0.9 eV too high."}, "notes": ["It is in an antiferromagnetic supercell of 64 atoms that repeats every 10.7 Å.", "In the compound the chemical potential of La is at most its element's, and wherever it is lower, the vacancy costs less by as much."], "caution": "The crystal's structure or ground state is in some doubt; see the notes after the results.", "values": {"formation_energy_with_its_atom_put_in_its_element_eV": 4.86, "the_same_with_no_atom_moved_eV": 4.95, "element_as": "double hcp La (space group P6_3/mmc)", "change_of_net_moment_muB": 0.2}, "structure": {"cell": {"a": 4.322, "b": 17.033, "c": 4.217}, "sites": [["La", "4c", 0, 0.11, 0.25], ["Co", "4c", 0, 0.3195, 0.25], ["Ge", "4c", 0, 0.4561, 0.25], ["Ge", "4c", 0, 0.7499, 0.25]], "relaxed_in": "r²SCAN", "starting_structure": "a calculated one from the Materials Project"}, "ground_state": {"method": "r²SCAN", "program": "dft", "energy_above_hull_meV_per_atom": 0, "magnetic_order": "antiferromagnetic"}, "notes_on_the_results": {"notes": ["Relaxing moves the nearest atoms: 10 Ge by between 0.08 Å inwards and 0.05 Å outwards; 5 Co by 0.02 Å inwards on average.", "A learned potential (PET-OMat) gave DFT its first guess, and found no other low minimum by pushing the atoms around this vacancy.", "The remaining notes are on the crystal's structure and ground state.", "Only some starts reach its moments, and DFT often gives such a metal moments that the real one lacks, so this one's may not be real.", "In its magnetic order, a distortion strains the crystal by up to 0.3%, which is averaged out in the structure that is given."]}, "run_times": {"this_property": ["The learned potential PET-OMat, relaxations of a supercell with a vacancy (63 atoms, 1 defect position): 30 s on 16 vCPUs (Intel Xeon).", "r²SCAN relaxation in a fixed cell, 2 runs (18 k-points, spin-polarised): 5.5 min (64 atoms, 4 steps) and 13 min (63 atoms, 6 steps) on 16 vCPUs (Intel Xeon).", "r²SCAN single point, 4 runs (spin-polarised): from 23 s (16 atoms, 72 k-points) to 14 min (63 atoms, 144 k-points) on 16 vCPUs, summing to 27 min.", "Together these used 12 vCPU-hours.", "Its runs, timed or not, include those on the perfect crystal, but not any shared ones behind its element's energy."]}}